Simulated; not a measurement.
{"formula": "CaMo2O4", "space_group": "Fd-3m", "property": "quasiparticle band gap", "method": {"name": "G₀W₀ from r²SCAN, without phonons or spin–orbit coupling, but for the values that name the coupling", "program": "VASP 6.6.1", "known_error": "We have no test on such magnets, and in our tests on 16 magnetic insulators of 3d metals, G₀W₀ from r²SCAN missed the measured gap, mostly an optical one, by 0.35 eV on average and by 1.1 at worst, and was usually too narrow."}, "notes": ["The d orbitals of Mo are filled as in the ground state, but neither r²SCAN nor G₀W₀ has a U.", "Whether the gap is direct is judged in the zone of the magnetic cell, which is twice as large as the crystal's primitive cell and folds its bands.", "Excitations within a partly filled d shell can absorb light far below this gap.", "VASP gives the quasiparticle levels, in the ground state's magnetic order, and our own scripts extrapolate them in k-points and basis and interpolate them between k-points.", "The remaining notes are on the crystal's structure and ground state.", "The gap in r²SCAN+U may be too narrow, but a U on Mo or W can also open a gap in a crystal that is really a metal.", "r²SCAN+U can choose the wrong magnetic order, or give one to a crystal that really has none."], "caution": "The crystal's structure or ground state is in some doubt; see the notes after the results.", "values": {"band_gap_eV": 2.71, "gap_type": "indirect, but nearly direct", "least_direct_gap_eV": 2.77, "numerical_error_eV": 0.17, "band_gap_with_spin_orbit_eV": 2.71, "band_gap_in_r²SCAN_eV": 1.82, "quasiparticle_weight_at_valence_top": 0.74, "quasiparticle_weight_at_conduction_bottom": 0.78}, "structure": {"origin_choice": 2, "cell": {"a": 9.142}, "sites": [["Ca", "8a", 0.125, 0.125, 0.125], ["Mo", "16d", 0.5, 0.5, 0.5], ["O", "32e", 0.2656, 0.2656, 0.2656]], "relaxed_in": "r²SCAN+U (U = 2.7 eV on Mo)", "starting_structure": "a calculated one from the Materials Project"}, "ground_state": {"method": "r²SCAN+U", "program": "our DFT code", "energy_above_hull_meV_per_atom": 34, "band_gap_eV": 3.03, "magnetic_order": "antiferromagnetic"}, "notes_on_the_results": {"notes": ["By their charge within the atoms' spheres, the states at the top are 63% Mo d and 20% O p, and those at the bottom 22% Mo d. At the bottom, most of the charge lies between the spheres. An empty d level lies within the error of the bottom, so which kind of state is lowest is too close to tell. In these runs r²SCAN's own gap is 1.82 eV, and these two states lie 1.86 eV apart in it. The electrons' permittivity ε∞, in the RPA on r²SCAN's orbitals, is 5.0 on the finest mesh. The quasiparticles' weights Z are 0.74 at the top and 0.78 at the bottom.", "Convergence: meshes of 2 and 8 k-points, with the screening and the empty bands cut off at 100 eV, put the two edge states 2.38 eV apart. Extrapolating the mesh changes that by 0.00 eV, and extrapolating the basis by +0.33 eV. These steps are numerical, and only their sum is G₀W₀'s gap. The basis's effect was found on a coarse mesh, in the chemical cell with parallel spins, with cutoffs of up to 310 eV, and carried to these states by a fit on their orbitals. The gap's numerical error is about ±0.17 eV, mostly from the basis.", "With spin–orbit coupling and the spins along c, the gap is 2.71 eV. The shifts are those of like states in self-consistent r²SCAN+U, at the edges' k-points and others near them in energy. That run has a U of 4 eV, starts from the collinear filling of the d orbitals, and tries no other.", "The remaining notes are on the crystal's structure and ground state.", "The crystal lies 34 meV per atom above another structure of this formula, one from the Materials Project in space group Pnma.", "In its magnetic order, a distortion strains the crystal by up to 2.2% and shifts atoms by up to 0.06 Å, which is averaged out in the structure that is given.", "A U works against bonds between atoms of Mo or W, and favours moments in their place. In this crystal, atoms of Mo or W have moments, and their polyhedra share edges or faces. Not all such neighbours really bond. But if these do, their moments, their couplings and the gap may be false, and a form with shorter bonds may be more stable. An oxide may also seem much more stable than it is: of 36 with such moments, the U lowered the energy above the hull in 28, and by over 100 meV per atom in 11."]}, "run_times": {"this_property": ["VASP, G₀W₀@r²SCAN quasiparticle energies with ground states in r²SCAN+U and r²SCAN, 2 runs (100 eV screening cutoff, spin-polarised): 2.0 min (14 atoms, 1 k-point, 496 bands) and 20 min (28 atoms, 2 k-points, 992 bands) on 16 vCPUs (AMD EPYC).", "VASP, G₀W₀@r²SCAN quasiparticle energies with ground states in r²SCAN+U and r²SCAN, 3 runs (spin-polarised): from 5.0 min (14 atoms, 1 k-point, 1,888 bands, 260 eV screening cutoff) to 50 min (28 atoms, 2×2×2 k-mesh, 992 bands, 100 eV screening cutoff) on 32 vCPUs (AMD EPYC), summing to 67 min.", "VASP, r²SCAN+U band energies with and without spin–orbit coupling, including ground states in r²SCAN+U and r²SCAN (28 atoms, 1 k-point, spin-polarised): 23 min on 16 vCPUs (AMD EPYC).", "Together these used 48 vCPU-hours."]}}